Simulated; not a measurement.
{"formula": "Na2AgSrBr5", "space_group": "Cmc2_1", "property": "orbital make-up of the electronic states", "method": {"name": "r²SCAN+rVV10, with Löwdin's projections of the states", "program": "our DFT code", "known_error": "In our tests on 61 crystals, our DFT code and VASP agreed within 0.05 eV on a centre and 1 point on a share nine times in ten, but another choice of orbitals often changes a share by 10 to 60% of itself, and typically moves a centre by 0.1 eV, or by 0.3 for an early metal's d and 0.7 for a metal's p."}, "notes": ["Our DFT code projects the states on free atoms' orbitals, made orthogonal by Löwdin's method, and our own script averages over energy, so counts and shares are approximate.", "A shell's centre is the mean energy of the middle 80% of its filled states, over all its element's atoms, and its marks are the means around their 10% and 90% points. Its count includes its share of the bonds, so a formally empty shell has one too.", "Energies are from the valence-band top, and states are counted down to −12 eV, or −17 for Br 4p. A shell may have gaps between its marks, so its centre is a mean and needn't be a level. Weight in a distant band can pull a mark far out, and the centre too.", "The shares of the highest filled and the lowest empty state are means over any states that are degenerate with them. Those within 0.3 eV can differ, since a flatter band nearby can outweigh that state.", "The empty d shell of Sr is projected on for the shares, and not for the counts.", "The d shell of Sr is wide enough to take in part of the neighbours' states, so its weight in the filled states can be too high.", "These states are calculated without spin–orbit coupling, which would split Br 4p.", "The remaining notes are on the crystal's structure and ground state.", "r²SCAN+rVV10 puts Cu's and Ag's filled d levels too high, so such a compound's gap is typically 1 to 2 eV too narrow, and can close."], "caution": "Some of these results are doubtful; see the notes after them.", "values": {"filled_shells": {"Ag 4d": {"electrons_per_atom": 9.9, "centre_eV": -1.78, "lower_mark_eV": -3.0, "upper_mark_eV": -0.3}, "Br 4p": {"electrons_per_atom": 5.7, "centre_eV": -1.66, "lower_mark_eV": -2.9, "upper_mark_eV": -0.5}}, "shares_within_0.3_eV_of_the_valence_band_top_percent": {"Br 4p": 59, "Ag 4d": 39, "the rest": 2}, "shares_within_0.3_eV_of_the_conduction_band_bottom_percent": {"Br 4p": 8, "Sr 4d": 1, "the rest": 90}, "shares_of_the_highest_filled_state_percent": {"Br 4p": 61, "Ag 4d": 37, "the rest": 2}, "shares_of_the_lowest_empty_state_percent": {"Br 4p": 5, "Sr 4d": 1, "the rest": 93}}, "structure": {"cell": {"a": 4.343, "b": 17.971, "c": 14.499}, "sites": [["Na", "4a", 0, 0.0628, 0], ["Na", "4a", 0, 0.049, 0.2611], ["Ag", "4a", 0, 0.3845, 0.0101], ["Sr", "4a", 0, 0.2564, 0.6634], ["Br", "4a", 0, 0.0907, 0.6282], ["Br", "4a", 0, 0.2111, 0.3008], ["Br", "4a", 0, 0.2346, 1.0134], ["Br", "4a", 0, 0.4212, 0.6314], ["Br", "4a", 0, 0.4949, 0.8878]], "relaxed_in": "r²SCAN+rVV10", "starting_structure": "a calculated one from the Alexandria database"}, "ground_state": {"method": "r²SCAN+rVV10", "program": "our DFT code", "energy_above_hull_meV_per_atom": 80, "magnetic_order": "none"}, "notes_on_the_results": {"notes": ["The rest of the states lies in shells that aren't named, such as most elements' outer s, or in no orbital, as between the atoms. At the conduction-band bottom it is so large that the named shells are a poor description. Most metals' empty p shells aren't projected on, so their neighbours' counts and shares take in part of that weight.", "The remaining notes are on the crystal's structure and ground state.", "The crystal's relaxation moved far from the starting structure."]}, "run_times": {"this_property": ["Our DFT code, r²SCAN+rVV10 single point with density of states, 2 runs (18 atoms, 108 k-points, 676-point k-mesh for the density of states): 3.1 to 3.4 min each on 16 vCPUs (Intel Xeon).", "Of these, the runs added for the analysis of the shells (methods run: r²SCAN+rVV10) used 54 vCPU-minutes.", "Of these, the runs added for the analysis of the band edges (methods run: r²SCAN+rVV10) used 50 vCPU-minutes.", "A calculation may also rest on runs that weren't added for it."]}}